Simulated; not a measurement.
{"formula": "VMn2Zn", "space_group": "P4/mmm", "property": "orbital make-up of the electronic states", "method": {"name": "r²SCAN, with Löwdin's projections of the states", "program": "our DFT code", "known_error": "In our tests on 61 crystals, our DFT code and VASP agreed within 0.05 eV on a centre and 1 point on a share nine times in ten, but another choice of orbitals often changes a share by 10 to 60% of itself, and typically moves a centre by 0.1 eV, or by 0.3 for an early metal's d and 0.7 for a metal's p."}, "notes": ["Our DFT code projects the states on free atoms' orbitals, made orthogonal by Löwdin's method, and our own script averages over energy, so counts and shares are approximate.", "A shell's centre is the mean energy of the middle 80% of its filled states, over all its element's atoms, and its marks are the means around their 10% and 90% points. Its count includes its share of the bonds, so a formally empty shell has one too.", "In our tests against measurement (in arXiv:1505.05245 and arXiv:2007.11150), r²SCAN put the d states of Zn and Cd 1.6 to 3.2 eV too high.", "Energies are from the Fermi level, and states are counted down to −12 eV, or −17 for V 3d and Zn 3d. A shell may have gaps between its marks, so its centre is a mean and needn't be a level. Weight in a distant band can pull a mark far out, and the centre too.", "Densities of states are of both spins, and are converged to about 5%, except beside narrow peaks and in dips. Those at the Fermi level are averaged over about 0.1 eV, so beside a steep edge they take in its tail.", "The rest of the states lies in shells that aren't named, such as most elements' outer s, or in no orbital, as between the atoms. Most metals' empty p shells aren't projected on, so their neighbours' counts and shares take in part of that weight.", "The remaining notes are on the crystal's structure and ground state.", "r²SCAN can give a metal moments that are too large, or that the real one lacks, and can choose the wrong order.", "r²SCAN's large moments on Mn made several metals' volumes over 5% too large in our tests."], "values": {"filled_shells": {"V 3d": {"electrons_per_atom": 4.0, "centre_eV": -2.05, "lower_mark_eV": -3.8, "upper_mark_eV": -0.9}, "Mn 3d": {"electrons_per_atom": 5.8, "centre_eV": -2.66, "lower_mark_eV": -4.0, "upper_mark_eV": -1.1}, "Zn 3d": {"electrons_per_atom": 9.9, "centre_eV": -7.39, "lower_mark_eV": -7.6, "upper_mark_eV": -7.1}}, "states_at_the_fermi_level_per_eV_per_atom": 0.6, "mean_states_per_eV_per_atom_in_ranges_from_the_fermi_level": {"−1.5 to 0 eV": 0.65, "−0.3 to 0 eV": 0.56, "0 to 0.3 eV": 0.51, "0 to 1.5 eV": 0.68}, "shares_at_the_fermi_level_percent": {"Mn 3d": 57, "V 3d": 11, "Zn 3d": 1, "the rest": 31}, "states_at_the_fermi_level_per_eV_per_atom_of_its_element": {"V 3d": 0.25, "Mn 3d": 0.69, "Zn 3d": 0.027}}, "structure": {"cell": {"a": 4.22, "c": 3.085}, "sites": [["V", "1a", 0, 0, 0], ["Mn", "2e", 0, 0.5, 0.5], ["Zn", "1c", 0.5, 0.5, 0]], "relaxed_in": "r²SCAN", "starting_structure": "a calculated one from the Alexandria database"}, "ground_state": {"method": "r²SCAN", "program": "our DFT code", "energy_above_hull_meV_per_atom": 90, "magnetic_order": "ferrimagnetic"}, "notes_on_the_results": {"notes": ["Within 1.5 eV of the Fermi level the density of states, per eV and atom and averaged over about 0.1 eV, is highest (1.41) at the upper end of that range. Within 1.5 eV of the Fermi level it is lowest (0.33) at +0.45 eV.", "The remaining notes are on the crystal's structure and ground state.", "The crystal lies 90 meV per atom above another structure of this formula, one from our own calculations in space group P4/mmm too but with its atoms arranged differently."]}, "run_times": {"this_property": ["Our DFT code, r²SCAN single point with density of states (4 atoms, 972 k-points, 5,376-point k-mesh for the density of states, spin-polarised): 27 s on 4 vCPUs (AMD EPYC)."]}}